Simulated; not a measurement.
{"formula": "Fr2GeOS2", "space_group": "C2/m", "property": "electric field gradients and quadrupole couplings", "method": {"name": "r²SCAN+rVV10", "program": "dft", "known_error": "In our tests on 74 crystals, 83 quadrupole couplings of various elements lay typically 10% from the measured ones, and within 25% four times in five, though small ones can be far off."}, "notes": ["The gradients are for atoms at rest. Vzz is the tensor's principal value of largest size. A coupling is the size of eQVzz/h, for the isotope's tabulated quadrupole moment Q (Stone, IAEA, INDC(NDS)-0833, 2021). A site's number counts its element's sites in the structure's order.", "We haven't compared a gradient at Fr1 and Fr2 with measurement, so the known error doesn't cover it.", "The values leave out spin–orbit coupling.", "The remaining notes are on the crystal's structure and ground state.", "Nearly all the compounds of Fr from which the hull is built are copies of like elements' compounds, so a missing competing phase is likelier than usual.", "The gap in r²SCAN+rVV10 is typically 20 to 30% too narrow, by our tests."], "caution": "Some of these results are doubtful; see the notes after them.", "values": {"sites": {"Fr1": {"Vzz_1e21_V_per_m2": 15.8, "asymmetry": 0.96}, "Fr2": {"Vzz_1e21_V_per_m2": 14.7, "asymmetry": 0.5}, "Ge": {"Vzz_1e21_V_per_m2": 9.83, "asymmetry": 0.38, "isotope": "73Ge", "quadrupole_coupling_size_MHz": 46.6, "highest_NQR_line_MHz": 7.67}, "O": {"Vzz_1e21_V_per_m2": -9.33, "asymmetry": 0.9, "Vzz_axis": "at 90° to its shortest bond (to Ge)", "isotope": "17O", "quadrupole_coupling_size_MHz": 5.77, "highest_NQR_line_MHz": 1.55}, "S1": {"Vzz_1e21_V_per_m2": 15.6, "asymmetry": 0.17, "isotope": "33S", "quadrupole_coupling_size_MHz": 26.1, "highest_NQR_line_MHz": 13.1}, "S2": {"Vzz_1e21_V_per_m2": 15.8, "asymmetry": 0.13, "isotope": "33S", "quadrupole_coupling_size_MHz": 26.6, "highest_NQR_line_MHz": 13.3}}}, "structure": {"cell": {"a": 14.262, "b": 7.1, "c": 9.984, "beta": 130.51}, "sites": [["Fr", "4i", 0.0619, 0, 0.3073], ["Fr", "4i", 0.2948, 0, 0.1907], ["Ge", "4i", 0.3944, 0, 0.8339], ["O", "4g", 0, 0.3203, 0], ["S", "4i", 0.2176, 0, 0.7691], ["S", "4i", 0.3923, 0, 0.6162]], "relaxed_in": "r²SCAN+rVV10", "starting_structure": "a guess, made by putting other elements into another crystal's structure, with its cell estimated from like compounds, by learned potentials and a fit to DFT's volumes"}, "ground_state": {"method": "r²SCAN+rVV10", "program": "dft", "energy_above_hull_meV_per_atom": 0, "magnetic_order": "none"}, "notes_on_the_results": {"notes": ["By Löwdin's projections, O's p orbital along the axis of Vzz holds 1.85 electrons, and the two across it 1.61 each on average. These counts move charge from anions to cations, so they compare only between sites with like neighbours, and to about 0.03 electron. In our tests such counts followed large changes of a gradient, but not always those of about 10%.", "Where the asymmetry is near 1, Vzz's sign and axis say little."]}, "run_times": {"this_property": ["r²SCAN+rVV10 single point with electric field gradients (12 atoms, 108 k-points): 10 s on 16 vCPUs (AMD EPYC).", "r²SCAN+rVV10 single point (12 atoms, 108 k-points): 24 s on 16 vCPUs (Intel Xeon).", "Together these used 9.1 vCPU-minutes."]}}